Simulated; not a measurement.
{"film": "amorphous In–Ga–Zn oxide (In:Ga:Zn = 1:1:2)", "defect": "one added H", "method": "Plane-wave PAW DFT in VASP 6.6.1, with the potentials In_d, Ga_d_GW, Zn, O and H, at 450 eV, in a periodic amorphous cell of about 72 metal atoms, made self-consistent at the one k-point (¼, ¼, ¼). Each run begins with a rough one in PBEsol, which in a charged cell gives a BRMIX warning, as it starts from neutral atoms. Every run is a single point at a structure that r²SCAN relaxed in our DFT code, in a cell that a learned potential had quenched. A defect's structure is a minimum from a search about one site. It needn't be the lowest there, nor its charge the stable one. The cell has one defect for about 100 O, and a uniform background cancels any charge. Its O are matched to the perfect film's by the least movement, which also names any vacant site, and a distance from the defect is from the nearest of that site and its H. r²SCAN and LAK are meta-GGAs, and HSE06 is a screened hybrid. A quadrupole coupling, as NMR sees it, is C_Q = eQV_zz/h, where V_zz is the largest principal value in size of the electric field gradient at the nucleus, with the atoms at rest and no spin. η is that tensor's asymmetry, from 0 to 1, and near 1 the sign of C_Q means little. Q is 2.85783 for ²H, −25.58 for ¹⁷O, 772 for ¹¹⁵In, 107 for ⁷¹Ga and 122 for ⁶⁷Zn, in mb (Pyykkö, Mol. Phys. 116, 1328, 2018), the last good to 8%. The cores are frozen, so their polarisation is left out. The atoms described are any H, any hydroxyl's O, the nearest metal to any H on metal and, where electrons are trapped, the nearby metal or pair of metals whose spheres gain most s electrons in r²SCAN. Beside an H, those must also match the metals that hold the electrons in our DFT code. If that leaves no O or no metal, the most changed one is added, which is that within 4 Å whose 1s level the defect moves most, up or down. In, Ga and Zn count as bonded to O within 2.65, 2.35 and 2.5 Å, and to H within 2.45, 2.2 and 2.25, and H to O within 1.3.", "film's_making": "The film is modelled by 8 cubic, periodic and stoichiometric cells of 162 atoms, with no surface and no hydrogen of their own. A learned potential cooled each from a melt, at 30 K/ps from 1,900 to 700 K, at no pressure. Most compositions were cooled more slowly, but those like this one then tend to crystallise. r²SCAN relaxed the cells to zero pressure, though a cube keeps a shear stress of about 1 GPa, and aged them: it put a vacancy (neutral, and +2) or a proton at each O, or a hydride beside each metal atom, relaxed, undid that and relaxed again, and kept any form that was over 0.04 eV lower with no O–O or metal–metal bond. A wider search can still find lower ones. A sputtered or ALD film isn't made so, and its structure may differ.", "known_errors": "Against PySCF's r²SCAN with all electrons in 11 small molecules, the gradients at In, Ga and Zn were on average 10 to 12% too small with the usual potentials, and 2 to 4% with semicore ones, which free the next s and p shells. With either they were about 4% too small at O, and 3% too large at H. In four cells of amorphous InGaZnO₄, semicore potentials raised In's by 10%, Ga's by 9% and Zn's by 4%. No value here is corrected for that. In five defects' cells with the usual potentials, a cutoff of 600 eV or four k-points moved an element's in r²SCAN by under 1% on average. No larger cell was tried, and no second code has repeated a film.", "lab_check": "Against seven measured couplings of Zn, Ga and O in crystalline oxides and hydroxides, r²SCAN's median miss was 20%, which misses our bar of 15%, LAK's 20% and HSE06's 18%. r²SCAN's were 20 to 26% too small at three Ga, 43% at the one Zn, and up to 17% too large at three O. With semicore potentials, which we tried afterwards, its median miss was 18%. We found none at In or H, or in a film.", "series": "Quadrupole couplings: added H atoms in amorphous In–Ga–Zn oxide (In:Ga:Zn = 1:1:2)", "cell": {"name": "cell 4, site 107", "atoms_with_no_defect": "In18 Ga18 Zn36 O90", "side_Å": 12.73, "film's_density_g/cm³": 5.67}, "charge": "−1", "hydrogen_is": "a hydroxyl", "atoms_within_4_Å_of_the_defect_or_described_below,_by_their_numbers_in_this_cell,_xyz_in_Å": "H 162: 0.00 0.00 0.00; O 98: -0.08 -0.11 -0.98; O 108: 0.21 0.53 1.82; Zn 61: -1.73 0.57 1.47; In 12: 1.71 0.75 -1.61; O 126: -2.51 -0.68 0.19; O 119: 0.92 2.49 -0.78; In 11: 0.39 -2.24 -1.63; Zn 57: -2.24 -0.06 -1.70; Ga 26: 0.33 -0.93 2.91; O 78: -2.09 2.27 0.58; O 107: 1.81 -2.64 -0.10; In 14: -1.77 -2.67 0.32; O 154: -0.54 -2.37 2.19; In 10: -1.11 3.04 -1.05; O 111: 1.83 -1.07 -2.84; Zn 45: 1.27 1.83 2.88; O 134: -2.09 1.71 -2.50; Zn 62: 0.86 -3.47 1.36; O 127: 3.68 1.03 -0.99", "about_this_form": ["In r²SCAN this form's highest filled level lies over the conduction edge or within 0.3 eV of it, so in a larger cell the band may take its electrons.", "Its H is bonded as at charge +1, and metals nearby trap the two further electrons. Except in Ga-rich films with no In, such forms nearly always lie over their site's form at +1 in HSE06, even with the Fermi level at the conduction edge.", "The film doesn't go back once this defect is undone, so its changes include a lasting rearrangement."], "nuclei": [{"nucleus": "²H of atom 162", "is": "a hydroxyl's H", "neighbours_(and_how_many_O_each_metal_has)": "nearest O at 0.986 and 1.91 Å; its O has In at 2.08 Å (5 O), In at 2.28 Å (4 O), Zn at 2.29 Å (5 O)", "C_Q_MHz": {"r²SCAN": 0.235, "LAK": 0.234, "HSE06": 0.236}, "η": {"r²SCAN": 0.06, "LAK": 0.06, "HSE06": 0.06}}, {"nucleus": "¹⁷O of atom 98", "is": "a hydroxyl's O", "neighbours_(and_how_many_O_each_metal_has)": "In at 2.08 Å (5 O), In at 2.28 Å (4 O), Zn at 2.29 Å (5 O); H at 0.986 Å", "from_the_defect_Å": 0.99, "in_the_perfect_film": "Zn at 2.03 Å (5 O), In at 2.04 Å (5 O), In at 2.08 Å (5 O)", "moved_from_there_Å": 0.44, "in_the_perfect_film_in_r²SCAN": {"C_Q_MHz": 5.26, "η": 0.41}, "C_Q_MHz": {"r²SCAN": -5.34, "LAK": -5.71, "HSE06": -5.39}, "η": {"r²SCAN": 0.7, "LAK": 0.61, "HSE06": 0.78}}, {"nucleus": "¹¹⁵In of atom 11", "is": "a metal with a share of the trapped electrons", "neighbours": "O at 2.13, 2.16, 2.22 and 2.28 Å; nearest metal In at 2.94 Å", "from_the_defect_Å": 2.8, "in_the_perfect_film": "O at 2.08, 2.08, 2.11, 2.19 and 2.31 Å; nearest metal Zn at 3.08 Å", "moved_from_there_Å": 0.32, "s_electrons_gained_in_r²SCAN": 0.12, "in_the_perfect_film_in_r²SCAN": {"C_Q_MHz": 179, "η": 0.83}, "C_Q_MHz": {"r²SCAN": 161, "LAK": 172, "HSE06": 179}, "η": {"r²SCAN": 0.13, "LAK": 0.32, "HSE06": 0.28}}, {"nucleus": "¹¹⁵In of atom 14", "is": "a metal with a share of the trapped electrons", "neighbours": "O at 2.12, 2.20, 2.26, 2.28 and 2.32 Å; nearest metal Ga at 2.93 Å", "from_the_defect_Å": 3.22, "in_the_perfect_film": "O at 2.08, 2.12, 2.12, 2.19 and 2.27 Å; nearest metal Zn at 3.09 Å", "moved_from_there_Å": 0.32, "s_electrons_gained_in_r²SCAN": 0.08, "in_the_perfect_film_in_r²SCAN": {"C_Q_MHz": -117, "η": 0.15}, "C_Q_MHz": {"r²SCAN": 93, "LAK": 102, "HSE06": 106}, "η": {"r²SCAN": 0.55, "LAK": 0.43, "HSE06": 0.41}}], "other_atoms_within_4_Å": {"columns": "the atom (and its neighbours), its distance from the defect in Å, C_Q in MHz in the perfect film in r²SCAN, the same here in r²SCAN, LAK and HSE06, and η here in r²SCAN", "rows": ["O 108 (GaZn2) 1.91 4.60 3.49 3.25 3.65 0.37", "Zn 61 (4 O) 2.34 18.3 -7.6 -7.7 -8.0 0.50", "In 12 (5 O) 2.46 322 269 266 286 0.46", "O 126 (InZn3) 2.61 -2.24 1.29 1.25 1.35 0.41", "O 119 (In2Ga) 2.77 5.18 4.32 3.95 4.59 0.57", "Zn 57 (5 O) 2.82 -8.1 15.7 16.2 16.3 0.79", "Ga 26 (4 O) 3.07 -13.7 9.5 9.4 10.0 0.97", "O 78 (InGaZn) 3.14 4.67 5.13 4.70 5.39 0.39", "O 107 (InZn2) 3.20 -1.50 2.85 2.59 3.04 0.89", "O 154 (InGaZn) 3.27 -3.14 -2.91 -2.70 -3.14 0.72", "In 10 (6 O) 3.41 165 146 144 153 0.63", "O 111 (In3Zn) 3.55 3.35 2.78 2.55 3.02 0.58", "Zn 45 (4 O) 3.64 14.3 13.2 13.4 13.5 0.42", "O 134 (InZn3) 3.68 1.60 1.55 1.54 -1.50 0.94", "Zn 62 (4 O) 3.83 23.6 22.9 23.4 23.5 0.16", "O 127 (InZn3) 3.94 -2.79 -2.88 -2.80 -2.90 0.51"]}, "run_times": ["r²SCAN ground state, with core levels and field gradients, in VASP, 2 runs (162 to 163 atoms): 556 to 636 s each on 16 vCPUs (AMD EPYC, Intel Xeon).", "LAK ground state, with core levels and field gradients, in VASP (163 atoms): 811 s on 16 vCPUs (AMD EPYC).", "HSE06 ground state, with core levels and field gradients, in VASP (163 atoms): 2,996 s on 16 vCPUs (AMD EPYC)."]}